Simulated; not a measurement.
{"formula": "Cu2HgSiTe2Se2", "space_group": "C2", "property": "spin–orbit splittings at the band edges", "method": {"name": "r²SCAN with spin–orbit coupling", "program": "dft", "known_error": "In our tests on 11 semiconductors with no atom heavier than tellurium, r²SCAN's split-off energies were typically 5% under the measured ones (in Carrier and Wei, arXiv:cond-mat/0403409), while its gaps are usually too narrow, and its spin splittings have had only one test against measurement (Sakano et al., arXiv:1205.3005)."}, "notes": ["The bands, and so the gap, were made self-consistent with spin–orbit coupling, with no atom moved.", "Coordinates of k are in the reciprocal axes of the conventional cell.", "The remaining notes are on the crystal's structure and ground state.", "The ground state's two gaps alone don't show whether spin–orbit coupling has inverted the bands.", "r²SCAN+rVV10 puts Cu's and Ag's filled d levels too high, so such a compound's gap is typically 0.6 to 1.1 eV too narrow, and can close."], "caution": "Some of these results are doubtful; see the notes after them.", "values": {"r²SCAN_gap_without_the_coupling_eV": 0.25, "r²SCAN_gap_with_the_coupling_eV": 0.18, "valence_top_at": "near k = (0.02, 0, −0.01)", "conduction_bottom_at": "Γ", "valence_spin_splitting_meV": 8, "valence_spin_splitting_coefficient_α_eV_Å": 0.77, "conduction_spin_splitting_meV": 0, "conduction_spin_splitting_coefficient_α_eV_Å": 0.25}, "structure": {"cell": {"a": 12.661, "b": 5.932, "c": 5.909, "beta": 116.7}, "sites": [["Cu", "4c", 0.2499, 0, 0.2774], ["Hg", "2a", 0, 0.507, 0], ["Si", "2b", 0, 0.0332, 0.5], ["Te", "4c", 0.1391, 0.7859, 0.8607], ["Se", "4c", 0.1297, 0.2366, 0.4011]], "relaxed_in": "r²SCAN+rVV10", "starting_structure": "a calculated one from the Open Quantum Materials Database"}, "ground_state": {"method": "r²SCAN+rVV10", "program": "dft", "energy_above_hull_meV_per_atom": 31, "magnetic_order": "none"}, "notes_on_the_results": {"notes": ["In so narrow a gap the coupling may have inverted the bands, which this calculation doesn't check.", "r²SCAN's gap with the coupling, 0.18 eV, is well under HSE06's with spin–orbit coupling, 0.73, which can make the spin splittings many times too large.", "Without the coupling, the valence edge at Γ has three levels within 228 meV. With it, the second pair of levels there lies 148 meV lower than the first, and the third 415 meV lower. The closest fit to one threefold level has a split-off energy of 301 meV. That doesn't count as a value, since the coupling may have carried them past the other edge.", "Without the coupling, the conduction edge isn't a threefold level that lies clear of the other bands, so it gets no split-off energy.", "Spins at the valence edge: the band's two branches lie 8.3 meV apart. The edge lies 0.012 Å⁻¹ from Γ, where time reversal makes them meet, and 2.0 meV higher than the band there. Near Γ they part by 2αk, with a linear coefficient α of 0.77 eV Å along [1 0 3], 0.12 along [3 0 −2], and next to nothing at right angles to both. The spins keep mostly to one axis, along [1 0 −3]. Their component along it makes up 99% of their squared length, with each direction of k weighted by its splitting squared. By the same measure, Rashba's pattern makes up 49%.", "Spins at the conduction edge: the band's two branches lie within 1 meV of each other. Near Γ they part by 2αk, with a linear coefficient α of 0.25 eV Å roughly along [2 0 3], 0.06 along [0 1 0], and next to nothing at right angles to both. The spins keep mostly to one axis, along [0 0 1]. Their component along it makes up 93% of their squared length, with each direction of k weighted by its splitting squared. By the same measure, Rashba's pattern makes up 54%."]}, "run_times": {"this_property": ["r²SCAN single point, 2 runs (8 atoms): 9 s (48 k-points) and 23 s (200 k-points) on 4 vCPUs (AMD EPYC).", "r²SCAN single point with band energies (8 atoms, 135 k-points, bands at 172 k-points): 20 s on 16 vCPUs (AMD EPYC).", "r²SCAN single point with band energies (8 atoms, 135 k-points, bands at 5 k-points): 14 s on 4 vCPUs (AMD EPYC).", "r²SCAN+SOC single point with band energies (8 atoms, 75 k-points, with a search for the band edges over many further k-points): 52 s on 16 vCPUs (AMD EPYC).", "Together these used 22 vCPU-minutes."]}}